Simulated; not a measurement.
{"formula": "Zn2In2Sn", "space_group": "P2/m", "property": "orbital make-up of the electronic states", "method": {"name": "r²SCAN, with Löwdin's projections of the states", "program": "our DFT code", "known_error": "In our tests on 61 crystals, our DFT code and VASP agreed within 0.05 eV on a centre and 1 point on a share nine times in ten, but another choice of orbitals often changes a share by 10 to 60% of itself, and typically moves a centre by 0.1 eV, or by 0.3 for an early metal's d and 0.7 for a metal's p."}, "notes": ["Our DFT code projects the states on free atoms' orbitals, made orthogonal by Löwdin's method, and our own script averages over energy, so counts and shares are approximate.", "A shell's centre is the mean energy of the middle 80% of its filled states, over all its element's atoms, and its marks are the means around their 10% and 90% points. Its count includes its share of the bonds, so a formally empty shell has one too.", "In our tests against measurement (in arXiv:1505.05245 and arXiv:2007.11150), r²SCAN put the d states of Zn and Cd 1.6 to 3.2 eV too high.", "Energies are from the Fermi level, and states are counted down to −17 eV. A shell may have gaps between its marks, so its centre is a mean and needn't be a level. Weight in a distant band can pull a mark far out, and the centre too.", "Densities of states are of both spins, and are converged to about 5%, except beside narrow peaks and in dips. Those at the Fermi level are averaged over about 0.1 eV, so beside a steep edge they take in its tail.", "The rest of the states lies in shells that aren't named, such as most elements' outer s, or in no orbital, as between the atoms. Most metals' empty p shells aren't projected on, so their neighbours' counts and shares take in part of that weight.", "These states are calculated without spin–orbit coupling, which would split In 5p and Sn 5p.", "The remaining notes are on the crystal's structure and ground state.", "r²SCAN puts grey tin, the reference for Sn, about 0.1 eV per atom too far below white tin, the metal (against the real difference in Mehl et al., arXiv:2010.07168). So a metal's formation energy can be about 0.1 eV too high for each Sn atom, as our fit to measured intermetallics also finds, with a wide scatter. That changes its energy above the hull only where elemental Sn is a competing phase."], "caution": "The crystal's structure or ground state is in some doubt; see the notes after the results.", "values": {"filled_shells": {"Zn 3d": {"electrons_per_atom": 10.0, "centre_eV": -7.79, "lower_mark_eV": -8.2, "upper_mark_eV": -7.4}, "In 5s": {"electrons_per_atom": 1.5, "centre_eV": -4.67, "lower_mark_eV": -8.5, "upper_mark_eV": -1.1}, "In 5p": {"electrons_per_atom": 2.1, "centre_eV": -3.64, "lower_mark_eV": -8.4, "upper_mark_eV": -0.6}, "Sn 5s": {"electrons_per_atom": 1.6, "centre_eV": -6.88, "lower_mark_eV": -9.7, "upper_mark_eV": -2.1}, "Sn 5p": {"electrons_per_atom": 2.7, "centre_eV": -3.09, "lower_mark_eV": -7.3, "upper_mark_eV": -0.5}}, "states_at_the_fermi_level_per_eV_per_atom": 0.38, "mean_states_per_eV_per_atom_in_ranges_from_the_fermi_level": {"−1.5 to 0 eV": 0.4, "−0.3 to 0 eV": 0.38, "0 to 0.3 eV": 0.4, "0 to 1.5 eV": 0.4}, "shares_at_the_fermi_level_percent": {"In 5p": 37, "Sn 5p": 24, "In 5s": 14, "Sn 5s": 4, "Zn 3d": 1, "the rest": 21}, "states_at_the_fermi_level_per_eV_per_atom_of_its_element": {"Zn 3d": 0.009, "In 5s": 0.13, "In 5p": 0.35, "Sn 5s": 0.073, "Sn 5p": 0.45}}, "structure": {"cell": {"a": 4.232, "b": 3.987, "c": 6.944, "beta": 106.4}, "sites": [["Zn", "2m", 0.2055, 0, 0.4043], ["In", "2n", 0.3705, 0.5, 0.7478], ["Sn", "1a", 0, 0, 0]], "relaxed_in": "r²SCAN", "starting_structure": "a calculated one from the Alexandria database"}, "ground_state": {"method": "r²SCAN", "program": "our DFT code", "energy_above_hull_meV_per_atom": 126, "magnetic_order": "none"}, "notes_on_the_results": {"notes": ["Within 1.5 eV of the Fermi level the density of states, per eV and atom and averaged over about 0.1 eV, is highest (0.43) at −1.15 eV. Within 1.5 eV of the Fermi level it is lowest (0.37) at −0.05 eV.", "The remaining notes are on the crystal's structure and ground state.", "The crystal's relaxation moved far from the starting structure."]}, "run_times": {"this_property": ["Our DFT code, r²SCAN single point with density of states (5 atoms, 486 k-points, 2,720-point k-mesh for the density of states): 30 s on 16 vCPUs (Intel Xeon)."]}}